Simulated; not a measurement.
{"formula": "Cs2RbYF6", "space_group": "Fm-3m", "property": "surface energy and band edges", "of": {"face": "(3 1 1)", "terminations": ["F, with Rb at 0.50 Å and CsF2 at 1.28 Å beneath it as cut", "F, with CsF2 at 1.28 Å beneath it as cut"]}, "method": {"name": "r²SCAN on a slab", "program": "dft"}, "notes": ["The cut isn't flat, but goes round some atoms.", "The cut breaks 23.3 Cs–F (3.42 Å) and 6.5 Rb–F (2.66 Å) bonds per nm², for the two new faces together.", "The slab's two sides differ, so its energy and stress are their means, and any pair of numbers is in the order of the terminations.", "The slab is bare and stoichiometric. A learned potential (PET-OMat) chose its cut.", "The remaining notes are on the crystal's structure and ground state.", "A real form can lie above another if it is made at high pressure or temperature. DFT can also misrank two forms, as r²SCAN puts rutile above anatase, and hcp Co above bcc.", "The gap of a halide in r²SCAN is typically 25 to 35% too narrow, by our tests."], "caution": "Some of these results are doubtful; see the notes after them.", "structure": {"cell": {"a": 9.652}, "sites": [["Cs", "8c", 0.25, 0.25, 0.25], ["Rb", "4a", 0, 0, 0], ["Y", "4b", 0.5, 0.5, 0.5], ["F", "24e", 0.2758, 0, 0]], "relaxed_in": "r²SCAN", "starting_structure": "a measured one from the Crystallography Open Database", "slab": {"atoms": 60, "thickness_A": 17.5, "surface_cell": {"a": 6.83, "b": 11.82, "gamma": 106.8}}}, "values": {"mean_surface_energy_J_per_m2": null, "ionisation_energy_eV": null, "electron_affinity_eV": null}, "ground_state": {"method": "r²SCAN", "program": "dft", "energy_above_hull_meV_per_atom": 11, "magnetic_order": "none"}, "notes_on_the_results": {"notes": ["As cut, the slab has an electric field inside, from a polar cut or from charge that passes between its sides, and it wasn't relaxed. Another termination of this face needn't have one. Such a field tilts a slab's levels, and makes its energy depend on its thickness. So its figures are unreliable, and none is given as a value.", "The remaining notes are on the crystal's structure and ground state.", "The crystal lies 11 meV per atom above another structure of this formula, one from Alexandria in space group P-1."], "on_the_method": {"known_error": "None applies, since it gives no value."}}, "run_times": {"this_property": ["The learned potential PET-OMat, first guess at the structure, which DFT may not use (10 atoms): 11 s on 4 vCPUs (Intel Xeon).", "The learned potential PET-OMat, screening and relaxations of candidate slabs, 5 runs (at most 128 atoms): from 3.1 min to 7.2 min (both of those: 1 face) on 16 vCPUs, summing to 23 min.", "r²SCAN single point, 17 runs: from 17 s (20 atoms, 36 k-points) to 5.2 min (80 atoms, 32 k-points, cell with vacuum) on 16 vCPUs, summing to 27 min.", "r²SCAN single point, 6 runs (10 atoms): from 8 s (81 k-points) to 2.1 min (1,472 k-points) on 4 vCPUs (AMD EPYC), summing to 4.3 min.", "r²SCAN single point (10 atoms, 108 k-points): 6 s on 4 vCPUs (AMD EPYC).", "r²SCAN relaxation in a fixed cell, 8 runs (cell with vacuum): from 25 s (50 atoms, 4 k-points, 5 steps) to 97 s (80 atoms, 4 k-points, 7 steps) on 16 vCPUs, summing to 7.6 min.", "r²SCAN single point with band energies, 3 runs (cell with vacuum): from 76 s (90 atoms, 6 k-points, bands at 14 k-points) to 84 s (80 atoms, 6 k-points, bands at 14 k-points) on 16 vCPUs (AMD EPYC), summing to 4.0 min.", "r²SCAN single point with band energies (10 atoms, 3×3×3 k-mesh, bands at 1 k-point): 5 s on 4 vCPUs (AMD EPYC).", "HSE06 single point with band energies (10 atoms, 3×3×3 k-mesh, bands at 1 k-point): 7 s on 16 vCPUs (AMD EPYC).", "HSE06 single point (50 atoms, 4 k-points, cell with vacuum): 96 s on 16 vCPUs (AMD EPYC).", "Together these used 17 vCPU-hours.", "These runs were for 8 cuts of its faces together."]}}